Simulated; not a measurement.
{"formula": "MnNiIr2", "space_group": "I-4m2", "property": "magnetocrystalline anisotropy and orbital moments", "method": {"name": "r²SCAN with spin–orbit coupling, in the projected form, by second variation, summed by tetrahedra", "program": "dft", "known_error": "On 20 ferromagnetic metals in our tests, given their measured structures and orders, it had the measured easy direction for 16 and the anisotropy constant within a factor of two for 10, but another order can reverse its sign. r²SCAN has no unique form for spins that can tilt. On 60 random magnets with small cells, in the DFT code but with smearing, older PAW data and coarser k-meshes, the spin–orbit part in its multicollinear form, which we trust less, differed from the projected form's by a median of 21%, and had the other sign for 6. In the projected form, second variation came within 10% of self-consistent runs for 56 of the 58 of those that had both."}, "notes": ["With so heavy an element, second variation can be a third off a self-consistent result.", "The anisotropy is for 0 K, and includes the dipolar energy. We haven't tested the orbital moments against measurements.", "An element's sites are numbered as they come in the structure.", "The remaining notes are on the crystal's structure and ground state.", "r²SCAN can give a metal moments that are too large, or that the real one lacks, and can choose the wrong order."], "structure": {"cell": {"a": 3.697, "c": 7.645}, "sites": [["Mn", "2a", 0, 0, 0], ["Ni", "2c", 0, 0.5, 0.25], ["Ir", "2b", 0, 0, 0.5], ["Ir", "2d", 0, 0.5, 0.75]], "relaxed_in": "r²SCAN", "starting_structure": "a calculated one from the Alexandria database"}, "values": {"anisotropy_constant_MJ_per_m3": 12.2, "anisotropy_energy_meV_per_magnetic_atom": 4.0, "easy_axis": "c", "direction_is_clear_of_the_k_point_error": true, "orbital_moments_μB": {"spins along c": {"Mn": 0.084, "Ir1": -0.066}, "spins along a": {"Mn": 0.072, "Ir1": -0.074}}}, "ground_state": {"method": "r²SCAN", "program": "dft", "energy_above_hull_meV_per_atom": 59, "magnetic_order": "antiferromagnetic"}, "notes_on_the_results": {"notes": ["In the calculated order, spins are parallel out to 3.70 Å, and opposed in all of the Mn–Mn pairs at 4.63 Å and in none at 5.23 Å. The real crystal's pattern can be another.", "Spin–orbit coupling is added to the collinear state by second variation. In r²SCAN the spin moments within atomic spheres are Mn ±3.50, Ir1 ±0.17 μB.", "The easy axis is c. Spins at right angles to it, along a, cost 3.97 meV per magnetic atom more, so K = 12.17 MJ/m³, to within about 1.28 from the k-points and how they are summed.", "In meV per magnetic atom, the energy along a less that along c is made of +3.23 from spin–orbit coupling in second variation with smearing, +0.83 from removing the smearing and −0.10 from the dipolar fields between the atoms (without a sample's shape). Half the change in each element's spin–orbit energy is Mn −0.15, Ni +0.01, Ir +2.82. That splits what two elements cause together equally between them, and would add up to the first part if second order were exact.", "Orbital moments are means over a site's atoms, projected on orthogonalised (Löwdin) atomic orbitals, in second variation, and positive where parallel to the atom's spin.", "The dipolar part is summed over the spin density of the run without spin–orbit coupling. It leaves out each atom's field on itself, taking an atom to be all the points that lie nearest to it.", "In its projected form, r²SCAN sees the spin density only along the direction that is being tested, so a tilt of the spins away from that direction has no exchange field.", "The finest k-mesh has 11,664 points. The directions' energies are summed on it by tetrahedra, which have no smearing but converge more slowly with the k-mesh. The density, the spin and orbital moments and the elements' shares have a Gaussian smearing of 0.1 eV. The PAW data and the cutoff, of 627 eV, are the defaults of the DFT code."]}, "run_times": {"this_property": ["r²SCAN single point (8 atoms, 432 k-points, spin-polarised): 38 s on 4 vCPUs (Intel Xeon).", "NumPy and SciPy, dipolar sum over the spin density: 5 s on 4 vCPUs (Intel Xeon).", "r²SCAN single point with force-theorem magnetic anisotropy, continued from the converged state, 2 runs (8 atoms, 432 k-points, spin-polarised): 4.8 min (3,456-point k-mesh for the non-self-consistent bands) and 12 min (11,664-point k-mesh for the non-self-consistent bands) on 4 vCPUs (Intel Xeon).", "Together these used 70 vCPU-minutes."]}}